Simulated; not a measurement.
{"step": "MoOCl4* + B* → MoOCl3* + BCl*", "face": "Mo(321)", "about": "Part of a network of reactions for the thermal atomic layer deposition of Mo on itself. The slab was cut from the crystal at rev-vdW-DF2's lattice (a = 3.149 Å), and is 8.2 Å thick, with its lowest 45% of atoms held. It has narrow (110) terraces, between close-packed steps. In rev-vdW-DF2's tests of this slab with Cl, CO and an adatom, a finer k-mesh than the energies' moved an energy of adsorption by up to 0.02 eV (0.9%), a wider cell (where the site was the same) by 0.010 eV (0.5%), and more held layers by 0.007 eV (0.4%), where the percentages are of those energies' mean size.", "method": "Plane-wave PAW DFT in our DFT code. rev-vdW-DF2 made the structures and vibrations, from starts that learned potentials proposed, and r²SCAN+rVV10, optB88-vdW and RPBE are single points on those structures. optB88-vdW is close kin to rev-vdW-DF2, so their agreement shows little, and RPBE has no dispersion, so it binds large fragments too weakly. A star marks what is adsorbed. Each fragment is alone in its cell on a clean face, where a film that grows is crowded and rough. Energies are electronic, with no zero-point energy unless they say so. The slab is Mo66, with its lowest 30 atoms held, in a cell of 1.11 nm² by 25 Å, with a dipole correction. Its k-mesh is 2×2 shifted for structures and 3×3 for energies, which are extrapolated from a Gaussian smearing of 0.2 eV. Each energy had a search for lower electronic states. rev-vdW-DF2's also tested for a magnet, and the other methods have spin only where it found one. Wavenumbers are with the slab held still, so by the reduced mass the stretch of a bond to one of its atoms is too low, by up to about half where that atom is much the lighter. Reactants and products are each at their lowest found, and apart, from runs that aren't among those timed here. For a metal complex that any cycle doses, a whole silane, H2, O2, O3 and N2O, that is only among the forms in which it lands from the gas. Atoms count as bonded within 1.22 times the sum of their covalent radii plus 0.1 Å, and hollows of different stacking aren't told apart.", "search": "The learned potential PET-MAD began 36 scans and 80 guesses with the bonds half made, and refined the lowest, which it also tried at 24 other places. Another learned potential climbed from 32 copies of the lowest tops. DFT tried 1 of the lowest paths, and a lower one may exist. Moves between sites and conformers are taken to be faster than the step. One calculator jumped between all these structures, which is the likely cause of any warning on its trajectory's energy.", "known_errors": ["Against 15 barriers of small molecules on Ru, Rh, Ir and NiAl, derived from measurements (three are those of functionals that match molecular beams, one of them RPBE), the mean absolute error was 0.41 eV (46% of the mean size) in rev-vdW-DF2, 0.50 (55%) in r²SCAN+rVV10, 0.35 (39%) in optB88-vdW and 0.16 (18%) in RPBE. On average rev-vdW-DF2 put the 7 from the gas 0.56 eV (77%) too low, the 5 splittings on the surface 0.29 eV (31%) too low and the 3 recombinations 0.28 eV (22%) too high. In rev-vdW-DF2, 29 differences between them of over 0.2 eV (0.87 on average) were 58% off, and 86% had the right sign. So rev-vdW-DF2 missed our pass mark (0.2 eV and 25%, with differences under 50% off and 85% right in sign). RPBE met it. Trends between faces are barely tested. No measured case had a halogen, a precursor or a large ligand, or was on Mo or a silicide.", "In all 26 whole reactions that were checked against tabulated enthalpies (of metal halides, carbonyls and RuO₄), all four methods put the way from the gaseous precursor to the film too far uphill, by a mean 1.6 to 1.9 eV a molecule (47% to 57% of the mean size). Their spread doesn't show this error, and how it's shared among the steps is unknown.", "A random 162 steps were searched again on PET-MAD alone, about three times as hard and from another seed. In rev-vdW-DF2 its top was over 0.1 eV lower (about 14% of a typical barrier) in 24, and that much higher in 11. Only 10 of the lower ones were converged saddles that lead to the products, and those were at most 0.5 eV lower.", "As a test of the program alone, VASP made r²SCAN+rVV10 single points on the same structures for 1099 steps of smaller fragments without spin. Its barriers differed from our DFT code's by a mean 0.004 eV (0.6% of their mean size), and by at most 0.03."], "outcome": "On the lowest proposed path DFT couldn't converge this step's saddle, so the barrier is only an estimate, which may be too high or too low. The top is no stationary point: DFT relaxed it with its reacting coordinates held where PET-MAD's path was highest, and with springs on any other bond within the adsorbate that was about to part. ", "reaction_energy_eV": {"rev-vdW-DF2": -0.86, "r²SCAN+rVV10": -0.9, "optB88-vdW": -0.84, "RPBE": -0.94, "range": "0.10 eV, 11% of their mean size (0.06 eV without RPBE)", "signs": "agree"}, "in_rev-vdW-DF2": {"apart": {"MoOCl4*": "Mo to 4 Mo; Cl to 2 Mo (×3); O to 3 Mo", "B*": "B to 4 Mo", "MoOCl3*": "Mo to 5 Mo; Cl to 3 Mo; Cl to 2 Mo; Cl to 1 Mo; O to 2 Mo", "BCl*": "B to 4 Mo; Cl to 1 Mo"}, "at_the_top": {"bonds_to_the_slab_Å": {"Mo1–Mo(s)": [2.59, 2.71, 2.93, 3.21], "Cl2–Mo(s)": [2.45, 2.6], "Cl3–Mo(s)": [2.51], "Cl5–Mo(s)": [2.43, 2.59], "O6–Mo(s)": [2.05, 2.11, 2.19], "B7–Mo(s)": [2.07, 2.16, 2.27]}, "own_bonds_Å": {"Mo1–Cl2": 2.69, "Mo1–Cl3": 2.59, "Mo1–Cl4": 2.37, "Mo1–Cl5": 2.51, "Mo1–O6": 1.99, "Cl3–B7": 2.2}, "bader_charge_e": -2.44, "bader_charges_e": {"Mo1": 1.18, "Cl2": -0.57, "Cl3": -0.52, "Cl4": -0.53, "Cl5": -0.51, "O6": -1.11, "B7": -0.37}, "work_function_eV": {"clean": 4.45, "with_it": 5.26}, "d_band_centre_of_the_bonded_atoms_when_clean_eV": -0.19, "largest_move_of_a_slab_atom_Å": 0.2, "wavenumbers_cm-1": "143i 35 53 106 109 117 134 143 160 175 218 236 249 260 272 290 322 411 440 496 580"}}, "notes": ["Past the top further bonds part, to give MoOCl2* + BCl* + Cl*, so the path doesn't end at the equation's products, and any backward rate follows only from detailed balance."], "run_times": ["a search for a fragment's poses with the learned potential PET-MAD (72 atoms): 441 s on 16 vCPUs (AMD EPYC).", "a search for a step's saddles with the learned potential PET-MAD (73 atoms): 2,311 s on 16 vCPUs (AMD EPYC).", "rev-vdW-DF2 search for a saddle and its ends in our DFT code, with the learned potential PET-MAD choosing the steps, 2 runs (73 atoms): 1,193 to 9,613 s each on 16 vCPUs (Intel Xeon).", "rev-vdW-DF2 relaxation of a slab in our DFT code (66 atoms): 29 s on 16 vCPUs (AMD EPYC).", "rev-vdW-DF2 single point on a slab in our DFT code, with a search for lower electronic states, 3 runs (66 to 73 atoms): 16 to 668 s each on 16 vCPUs (AMD EPYC, Intel Xeon).", "r²SCAN+rVV10 single point on a slab in our DFT code, with a search for lower electronic states, 2 runs (66 to 73 atoms): 117 to 195 s each on 16 vCPUs (AMD EPYC).", "optB88-vdW single point on a slab in our DFT code, with a search for lower electronic states, 2 runs (66 to 73 atoms): 36 to 51 s each on 16 vCPUs (AMD EPYC).", "RPBE single point on a slab in our DFT code, with a search for lower electronic states, 2 runs (66 to 73 atoms): 34 to 64 s each on 16 vCPUs (AMD EPYC, Intel Xeon).", "searches for saddles and their ends with a learned potential, and not DFT (73 atoms): 37 s on one shared H100.", "rev-vdW-DF2 force constants of an adsorbate by finite differences in our DFT code, 2 runs (73 atoms): 266 to 294 s each on 16 vCPUs (AMD EPYC)."]}